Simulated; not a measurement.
{"material": "amorphous Be₀.₇Y₀.₃O₁.₁₅ on monolayer MoS₂", "family": "amorphous insulators on monolayer channels", "design": {"channel": "MoS2", "host": "Be", "guest": "Y", "share": 0.3, "nitrogen": 0}, "what": "one periodic stack of amorphous Be₀.₇Y₀.₃O₁.₁₅ and monolayer MoS₂, with two interfaces", "formula": "Be46Mo12Y20H8O80S24", "method": "A stack is periodic, with one perfect trigonal prismatic sheet of 12 formula units between the two faces of a film of the insulator. The film was melted and quenched alone by the learned potential PET-MAD, with every mass set to 25 u, and four hydrogens on each face, which extra anions balance (two H₂O in an oxide). Restraints kept it within 21 Å, the anions apart, and each hydrogen on an anion near its face. That potential, with D3's dispersion, laid the sheet on the film and set the stack's height. Then r²SCAN+rVV10 relaxed its atoms for up to about eight steps at Γ, and r²SCAN at one other k-point lined up the sheet and the film's middle by the potentials at their atoms. The insulator's edges are medians over 6 cells of the glass alone, which PET-MAD quenched and r²SCAN relaxed. They are from PBE0 with 1/ε∞ of exact exchange, in one snapshot of PET-MAD's zero-point and 300 K vibrations. The sheet is cut from the 2H crystal, as r²SCAN+rVV10 relaxes that. Its edges are the free sheet's in HSE06, each moved as spin–orbit coupling moves r²SCAN's. The code is our DFT code, but for the crystal, the spin–orbit shifts and the glass's ε∞, which are VASP's.", "check_against_measurements": {"summary": "This method failed its check, against 20 barriers for holes by photoemission on MoS₂ and WS₂ of one or more layers. A change of insulator was 1.31 eV off (root mean square), where 0.5 was allowed and predicting no change gives 1.28. The values were 1.0 eV off, and the worst, one each of TiO₂ and ZnO, 2.5 eV. Three changes of channel on silica were 0.95 eV off, against 0.57. Six conduction edges by internal photoemission were from 0.4 eV too low to 1.4 eV too high. These figures are from before hydrogen was tethered to the anions in the melt. The channel's gap, which the barrier for electrons subtracts, is unchecked, as are the density, the permittivity and the bonds.", "properties": {}}, "caveats": ["The barriers rest on the dipoles of the film's faces, which the potential and the assumed amount of hydrogen set, and the standard errors leave that out. The potential feels no long-range field, and nothing keeps a film unpolarised. So a stack's barriers are for the film's middle, between faces whose own can differ by 2 eV. An insulator that is grown on a sheet may meet it quite differently, and its screening of the sheet's gap isn't included.", "A stack has a gap if r²SCAN gives it over 0.3 eV at its one k-point. The others are averaged in, and the mean is unsound if they are the majority.", "By our own rule, a cell is partly crystallised if its cations' strongest Bragg peak is over half a perfect crystal's. Glassy ones have 0.15 to 0.4 of it, and some lie between.", "The hybrid's gaps of these glasses can miss those of real films by about 2 eV either way. Silica's is 9.9 eV against a measured 8.9 (Afanas'ev and Stesmans, 2000).", "The quick quench leaves defects in some films, such as molecules of water, or silicon with under four anions."], "this_stack": {"electron_barrier_ev": 4.162, "hole_barrier_ev": 0.689, "r2scan_gap_at_one_k_point_ev": 1.302}, "mean_of_all_stacks": {"electron_barrier_ev": 3.649, "hole_barrier_ev": 1.206, "percent_with_a_gap": 100.0}, "partly_crystallised": false, "strongest_bragg_peak_of_the_cations": 0.161, "closest_pair_across_without_hydrogen": {"atoms": "S–O", "angstrom": 3.05}, "hydrogens_on_no_anion": 0, "oxygens_with_two_or_more_hydrogens": 0, "quench_ps": 15.3, "structure_from_learned_potential": {"lattice_angstrom": [[11.0, 0.0, 0.0], [-5.5, 9.526, 0.0], [0.0, 0.0, 24.398]], "sites_fractional": [["Mo", 0.144, 0.6467, 0.0609], ["S", 0.8103, 0.3144, 0.9979], ["S", 0.8119, 0.3139, 0.125], ["Mo", 0.3124, 0.982, 0.0603], ["S", 0.9778, 0.6476, 0.9977], ["S", 0.9788, 0.6481, 0.1252], ["Mo", 0.1453, 0.1485, 0.0603], ["S", 0.8094, 0.8124, 0.9986], ["S", 0.8127, 0.8161, 0.1259], ["Mo", 0.3118, 0.4805, 0.062], ["S", 0.9775, 0.1472, 0.9965], ["S", 0.9796, 0.1482, 0.1238], ["Mo", 0.48, 0.815, 0.0616], ["S", 0.147, 0.482, 0.9979], ["S", 0.1444, 0.4809, 0.125], ["Mo", 0.4787, 0.3147, 0.0612], ["S", 0.1433, 0.9804, 0.9968], ["S", 0.1462, 0.983, 0.1245], ["Mo", 0.6454, 0.6474, 0.063], ["S", 0.3128, 0.3156, 0.9973], ["S", 0.3113, 0.3135, 0.1249], ["Mo", 0.8111, 0.9808, 0.0612], ["S", 0.4792, 0.647, 0.9999], ["S", 0.4778, 0.6479, 0.1261], ["Mo", 0.6446, 0.1473, 0.0613], ["S", 0.3127, 0.8141, 0.9975], ["S", 0.3106, 0.8133, 0.123], ["Mo", 0.8117, 0.4811, 0.0618], ["S", 0.4797, 0.1489, 0.997], ["S", 0.4785, 0.1485, 0.1247], ["Mo", 0.9777, 0.8141, 0.0615], ["S", 0.6458, 0.4826, 0.9983], ["S", 0.6448, 0.4796, 0.1257], ["Mo", 0.9783, 0.3141, 0.0608], ["S", 0.6452, 0.9808, 0.9975], ["S", 0.6454, 0.9824, 0.1252], ["Be", 0.3413, 0.3404, 0.607], ["O", 0.7066, 0.813, 0.7114], ["Be", 0.842, 0.4571, 0.6849], ["O", 0.584, 0.3227, 0.513], ["Be", 0.0997, 0.1653, 0.6186], ["Be", 0.7029, 0.1388, 0.8034], ["O", 0.088, 0.2828, 0.3412], ["O", 0.5409, 0.7081, 0.8772], ["Be", 0.6642, 0.0987, 0.5469], ["Be", 0.9793, 0.1652, 0.3858], ["O", 0.4888, 0.3568, 0.6011], ["Be", 0.129, 0.6034, 0.7441], ["Y", 0.336, 0.9006, 0.5729], ["Be", 0.5163, 0.6637, 0.3462], ["Y", 0.506, 0.7983, 0.458], ["O", 0.8074, 0.1425, 0.5837], ["O", 0.0872, 0.0516, 0.3043], ["O", 0.3943, 0.9564, 0.6701], ["O", 0.8265, 0.5976, 0.8707], ["O", 0.5571, 0.1819, 0.4186], ["O", 0.462, 0.0517, 0.3346], ["O", 0.401, 0.2479, 0.3377], ["Be", 0.7697, 0.7477, 0.3995], ["O", 0.1249, 0.2064, 0.5553], ["O", 0.806, 0.3031, 0.6778], ["O", 0.2122, 0.3612, 0.8118], ["Y", 0.4893, 0.8145, 0.6882], ["O", 0.3544, 0.8594, 0.4157], ["O", 0.9921, 0.5503, 0.5338], ["O", 0.4838, 0.5688, 0.776], ["O", 0.0691, 0.7134, 0.4208], ["Y", 0.5296, 0.9264, 0.2872], ["O", 0.9111, 0.0425, 0.7611], ["Be", 0.9074, 0.3238, 0.7249], ["Y", 0.2, 0.6691, 0.3557], ["O", 0.3922, 0.5474, 0.4538], ["O", 0.8487, 0.7619, 0.789], ["Be", 0.0341, 0.7813, 0.3718], ["O", 0.8282, 0.5076, 0.7424], ["O", 0.5513, 0.9413, 0.535], ["O", 0.4392, 0.7454, 0.6018], ["O", 0.4893, 0.5125, 0.3421], ["Be", 0.1981, 0.8149, 0.8226], ["O", 0.2552, 0.6786, 0.4935], ["O", 0.89, 0.7872, 0.6306], ["O", 0.3756, 0.2715, 0.4566], ["Be", 0.8907, 0.9068, 0.5921], ["O", 0.1069, 0.774, 0.5955], ["Y", 0.6803, 0.5918, 0.7437], ["O", 0.2234, 0.7023, 0.7007], ["Be", 0.5049, 0.2502, 0.4613], ["O", 0.7344, 0.1314, 0.2936], ["Y", 0.5473, 0.5155, 0.5137], ["Be", 0.8993, 0.7605, 0.8493], ["Be", 0.8229, 0.0548, 0.2858], ["Y", 0.2724, 0.0291, 0.2953], ["Y", 0.1963, 0.0886, 0.4988], ["Be", 0.0655, 0.1783, 0.2965], ["Be", 0.5593, 0.4352, 0.6524], ["O", 0.6259, 0.0048, 0.3999], ["O", 0.6656, 0.5932, 0.6522], ["O", 0.3289, 0.5518, 0.6738], ["O", 0.1257, 0.4142, 0.506], ["Be", 0.2227, 0.7931, 0.4567], ["Be", 0.7119, 0.1641, 0.4309], ["O", 0.9762, 0.3782, 0.8818], ["O", 0.0803, 0.8524, 0.8453], ["Be", 0.7355, 0.7668, 0.6516], ["O", 0.7133, 0.9096, 0.2565], ["Y", 0.9279, 0.1604, 0.4962], ["O", 0.9628, 0.1559, 0.249], ["Y", 0.7092, 0.8561, 0.8181], ["Be", 0.2486, 0.8568, 0.7055], ["Be", 0.1348, 0.552, 0.5326], ["O", 0.9288, 0.9088, 0.5294], ["Be", 0.5252, 0.2126, 0.356], ["Be", 0.774, 0.827, 0.4929], ["O", 0.6602, 0.3755, 0.3353], ["Be", 0.4343, 0.9318, 0.8], ["O", 0.8878, 0.2383, 0.4079], ["O", 0.9107, 0.8102, 0.366], ["O", 0.1415, 0.8215, 0.3247], ["O", 0.6455, 0.7741, 0.381], ["Be", 0.8053, 0.0305, 0.6236], ["Be", 0.3321, 0.5845, 0.6084], ["O", 0.1239, 0.8895, 0.6923], ["O", 0.5143, 0.3675, 0.7092], ["Be", 0.8041, 0.9834, 0.7124], ["Be", 0.0435, 0.8206, 0.6408], ["Be", 0.1982, 0.3661, 0.5446], ["Be", 0.2376, 0.5324, 0.4619], ["Be", 0.0443, 0.9618, 0.876], ["Be", 0.7263, 0.1711, 0.6401], ["O", 0.3399, 0.8449, 0.8582], ["O", 0.3413, 0.4618, 0.5719], ["O", 0.4837, 0.8222, 0.7804], ["O", 0.9605, 0.4661, 0.3394], ["Be", 0.0137, 0.377, 0.3753], ["Be", 0.2266, 0.2266, 0.8197], ["Be", 0.9559, 0.9509, 0.3384], ["O", 0.7187, 0.0384, 0.6777], ["O", 0.0623, 0.4524, 0.719], ["O", 0.3751, 0.9497, 0.2361], ["Y", 0.3555, 0.6238, 0.8259], ["O", 0.7421, 0.1963, 0.4942], ["O", 0.6122, 0.1836, 0.5964], ["O", 0.2873, 0.9147, 0.7702], ["Be", 0.5824, 0.8217, 0.5676], ["O", 0.1594, 0.5571, 0.6038], ["Be", 0.8128, 0.4257, 0.3354], ["Y", 0.3147, 0.3841, 0.7279], ["O", 0.2703, 0.1738, 0.7684], ["Be", 0.8041, 0.6218, 0.6134], ["O", 0.7691, 0.6932, 0.4567], ["Y", 0.433, 0.1342, 0.7266], ["O", 0.1325, 0.642, 0.8048], ["O", 0.7216, 0.8666, 0.6061], ["O", 0.5521, 0.0962, 0.7883], ["O", 0.0804, 0.1587, 0.434], ["Y", 0.9113, 0.4882, 0.8211], ["Be", 0.4967, 0.2273, 0.5708], ["O", 0.4152, 0.7181, 0.3252], ["O", 0.8658, 0.0233, 0.3494], ["O", 0.1639, 0.4864, 0.4034], ["O", 0.1169, 0.1142, 0.857], ["O", 0.762, 0.5774, 0.5526], ["O", 0.9565, 0.0449, 0.6344], ["O", 0.8492, 0.2746, 0.7842], ["Be", 0.0399, 0.6092, 0.5979], ["Be", 0.1833, 0.5545, 0.6694], ["O", 0.614, 0.7398, 0.5209], ["Be", 0.5291, 0.4017, 0.3319], ["O", 0.8889, 0.5418, 0.6319], ["O", 0.2336, 0.2556, 0.6516], ["Y", 0.9665, 0.1939, 0.8378], ["O", 0.1969, 0.8916, 0.4956], ["O", 0.8833, 0.8822, 0.8797], ["Y", 0.9617, 0.724, 0.502], ["Y", 0.7818, 0.3815, 0.5526], ["O", 0.7408, 0.0557, 0.8442], ["Y", 0.2905, 0.3591, 0.3938], ["Be", 0.7343, 0.9462, 0.3948], ["O", 0.7798, 0.9505, 0.457], ["Be", 0.4811, 0.009, 0.396], ["Y", 0.0599, 0.9563, 0.7628], ["O", 0.3479, 0.1025, 0.5612], ["H", 0.9524, 0.2358, 0.2411], ["H", 0.743, 0.873, 0.227], ["H", 0.3408, 0.9075, 0.2007], ["H", 0.752, 0.1694, 0.3302], ["H", 0.0135, 0.4091, 0.9181], ["H", 0.787, 0.5794, 0.9069], ["H", 0.5527, 0.7141, 0.9164], ["H", 0.3598, 0.8845, 0.8944]]}, "structure_after_r2scan": {"lattice_angstrom": [[11.0, 0.0, 0.0], [-5.5, 9.526, 0.0], [0.0, 0.0, 24.398]], "sites_fractional": [["Mo", 0.0821, 0.5906, 0.0645], ["S", 0.7495, 0.2574, 0.9994], ["S", 0.7481, 0.2564, 0.1278], ["Mo", 0.2494, 0.9247, 0.0632], ["S", 0.9167, 0.59, 0.9999], ["S", 0.9149, 0.5909, 0.1279], ["Mo", 0.082, 0.0908, 0.0631], ["S", 0.7487, 0.756, 0.9988], ["S", 0.7499, 0.7582, 0.1273], ["Mo", 0.25, 0.4237, 0.065], ["S", 0.9158, 0.0913, 0.9986], ["S", 0.9141, 0.0882, 0.1268], ["Mo", 0.4159, 0.7569, 0.0638], ["S", 0.0843, 0.4243, 0.0018], ["S", 0.0813, 0.4226, 0.1286], ["Mo", 0.4157, 0.2575, 0.0629], ["S", 0.0826, 0.9245, 0.9989], ["S", 0.0825, 0.9245, 0.1272], ["Mo", 0.583, 0.591, 0.0637], ["S", 0.2491, 0.2588, 0.9996], ["S", 0.249, 0.2554, 0.1279], ["Mo", 0.7492, 0.9234, 0.0625], ["S", 0.4145, 0.5889, 0.0003], ["S", 0.4174, 0.5916, 0.1284], ["Mo", 0.5824, 0.0908, 0.0632], ["S", 0.2485, 0.7561, 0.9998], ["S", 0.2492, 0.7579, 0.1273], ["Mo", 0.7493, 0.4236, 0.0637], ["S", 0.4158, 0.0908, 0.9988], ["S", 0.416, 0.092, 0.1269], ["Mo", 0.9157, 0.7574, 0.0631], ["S", 0.5834, 0.4248, 0.9993], ["S", 0.5822, 0.4235, 0.1274], ["Mo", 0.9148, 0.2559, 0.0639], ["S", 0.5814, 0.9233, 0.9992], ["S", 0.5836, 0.9246, 0.1272], ["Be", 0.357, 0.3553, 0.607], ["O", 0.717, 0.825, 0.7109], ["Be", 0.8595, 0.4733, 0.6835], ["O", 0.6015, 0.3382, 0.5119], ["Be", 0.1164, 0.1809, 0.6179], ["Be", 0.7101, 0.1495, 0.8024], ["O", 0.1063, 0.2964, 0.3398], ["O", 0.5439, 0.7291, 0.8828], ["Be", 0.6804, 0.1131, 0.5454], ["Be", 0.9976, 0.18, 0.3845], ["O", 0.5037, 0.369, 0.6012], ["Be", 0.1396, 0.6156, 0.7447], ["Y", 0.3534, 0.9167, 0.5715], ["Be", 0.5325, 0.6729, 0.3473], ["Y", 0.5223, 0.8118, 0.4568], ["O", 0.824, 0.1571, 0.5825], ["O", 0.1101, 0.0651, 0.3045], ["O", 0.4067, 0.9697, 0.6708], ["O", 0.8348, 0.6075, 0.8695], ["O", 0.5736, 0.1948, 0.4176], ["O", 0.4842, 0.0689, 0.3325], ["O", 0.418, 0.2598, 0.3364], ["Be", 0.7881, 0.7622, 0.3984], ["O", 0.145, 0.2229, 0.5547], ["O", 0.8211, 0.3189, 0.6761], ["O", 0.2236, 0.3759, 0.8124], ["Y", 0.5013, 0.8286, 0.6879], ["O", 0.3729, 0.8765, 0.4141], ["O", 0.0103, 0.566, 0.5329], ["O", 0.5043, 0.5884, 0.781], ["O", 0.0868, 0.7268, 0.4198], ["Y", 0.552, 0.935, 0.293], ["O", 0.9212, 0.054, 0.7608], ["Be", 0.9194, 0.336, 0.724], ["Y", 0.2164, 0.6811, 0.3551], ["O", 0.4103, 0.562, 0.452], ["O", 0.8593, 0.7765, 0.7894], ["Be", 0.0513, 0.7936, 0.371], ["O", 0.8456, 0.5246, 0.7412], ["O", 0.5672, 0.9558, 0.5331], ["O", 0.4553, 0.7618, 0.6016], ["O", 0.5082, 0.5245, 0.3409], ["Be", 0.2072, 0.828, 0.8228], ["O", 0.2733, 0.6934, 0.4918], ["O", 0.9044, 0.8014, 0.6302], ["O", 0.3911, 0.2825, 0.4553], ["Be", 0.9063, 0.9215, 0.5913], ["O", 0.1233, 0.7902, 0.5946], ["Y", 0.6949, 0.6062, 0.743], ["O", 0.2322, 0.7149, 0.7011], ["Be", 0.5214, 0.2631, 0.4606], ["O", 0.7551, 0.1425, 0.2839], ["Y", 0.5657, 0.5314, 0.513], ["Be", 0.9092, 0.7721, 0.8495], ["Be", 0.8438, 0.0648, 0.282], ["Y", 0.2922, 0.0383, 0.2939], ["Y", 0.212, 0.1022, 0.4975], ["Be", 0.0876, 0.1912, 0.2959], ["Be", 0.5738, 0.4477, 0.6524], ["O", 0.6438, 0.0178, 0.3958], ["O", 0.6797, 0.6064, 0.6515], ["O", 0.3462, 0.5708, 0.6752], ["O", 0.1438, 0.4294, 0.5052], ["Be", 0.2402, 0.8083, 0.4552], ["Be", 0.7331, 0.1785, 0.4289], ["O", 0.9751, 0.3822, 0.8818], ["O", 0.0893, 0.8648, 0.846], ["Be", 0.7488, 0.7805, 0.6508], ["O", 0.7318, 0.9176, 0.2542], ["Y", 0.9455, 0.1739, 0.4958], ["O", 0.9886, 0.1689, 0.2467], ["Y", 0.7136, 0.8618, 0.8186], ["Be", 0.2602, 0.8702, 0.7051], ["Be", 0.1526, 0.5676, 0.5312], ["O", 0.945, 0.9246, 0.5285], ["Be", 0.5423, 0.2265, 0.3552], ["Be", 0.7904, 0.8418, 0.4919], ["O", 0.6781, 0.389, 0.3342], ["Be", 0.443, 0.9455, 0.7994], ["O", 0.9061, 0.2521, 0.4067], ["O", 0.9294, 0.8244, 0.3652], ["O", 0.1577, 0.8333, 0.3234], ["O", 0.6652, 0.7887, 0.3785], ["Be", 0.8218, 0.0457, 0.6227], ["Be", 0.3488, 0.6005, 0.6085], ["O", 0.1383, 0.9066, 0.6914], ["O", 0.5263, 0.3826, 0.7099], ["Be", 0.8135, 0.9955, 0.7124], ["Be", 0.0582, 0.835, 0.6398], ["Be", 0.2171, 0.3829, 0.5441], ["Be", 0.2555, 0.5464, 0.4607], ["Be", 0.0507, 0.9733, 0.8756], ["Be", 0.7411, 0.186, 0.6387], ["O", 0.3497, 0.8612, 0.8591], ["O", 0.3591, 0.4787, 0.5724], ["O", 0.4929, 0.836, 0.7805], ["O", 0.9781, 0.4796, 0.3385], ["Be", 0.0315, 0.3912, 0.3746], ["Be", 0.2339, 0.2391, 0.8202], ["Be", 0.9781, 0.9669, 0.3385], ["O", 0.7333, 0.0533, 0.6769], ["O", 0.0757, 0.4644, 0.7199], ["O", 0.3871, 0.9363, 0.2381], ["Y", 0.3654, 0.6378, 0.8262], ["O", 0.7604, 0.2109, 0.4926], ["O", 0.6279, 0.1969, 0.5946], ["O", 0.2951, 0.9267, 0.7705], ["Be", 0.5984, 0.8369, 0.5668], ["O", 0.1761, 0.572, 0.6039], ["Be", 0.831, 0.4421, 0.336], ["Y", 0.3292, 0.4005, 0.7288], ["O", 0.2779, 0.1866, 0.7689], ["Be", 0.8195, 0.6363, 0.6125], ["O", 0.7856, 0.7079, 0.4558], ["Y", 0.4391, 0.1464, 0.7261], ["O", 0.1438, 0.6543, 0.8059], ["O", 0.7371, 0.8814, 0.6054], ["O", 0.5595, 0.1094, 0.7881], ["O", 0.0966, 0.1712, 0.4326], ["Y", 0.9212, 0.4991, 0.8202], ["Be", 0.5136, 0.2425, 0.5695], ["O", 0.4293, 0.7239, 0.327], ["O", 0.8856, 0.038, 0.3468], ["O", 0.1808, 0.4995, 0.4026], ["O", 0.1247, 0.1273, 0.8586], ["O", 0.7788, 0.5924, 0.5519], ["O", 0.9729, 0.06, 0.6329], ["O", 0.8559, 0.2851, 0.7829], ["Be", 0.0572, 0.6253, 0.597], ["Be", 0.198, 0.5699, 0.6696], ["O", 0.63, 0.7547, 0.5201], ["Be", 0.5457, 0.413, 0.3306], ["O", 0.9069, 0.559, 0.6311], ["O", 0.2487, 0.2732, 0.6522], ["Y", 0.9733, 0.2035, 0.8352], ["O", 0.2133, 0.9056, 0.4942], ["O", 0.8902, 0.8898, 0.882], ["Y", 0.9791, 0.739, 0.5014], ["Y", 0.7994, 0.3959, 0.5513], ["O", 0.7473, 0.0642, 0.8427], ["Y", 0.3078, 0.3717, 0.393], ["Be", 0.7535, 0.9605, 0.3927], ["O", 0.7962, 0.9641, 0.4552], ["Be", 0.5003, 0.0258, 0.395], ["Y", 0.0706, 0.968, 0.7619], ["O", 0.3648, 0.1177, 0.5596], ["H", 0.9765, 0.2483, 0.2395], ["H", 0.7481, 0.84, 0.2517], ["H", 0.3314, 0.8629, 0.2123], ["H", 0.7794, 0.1994, 0.3165], ["H", 0.0228, 0.4182, 0.9162], ["H", 0.7859, 0.5893, 0.9038], ["H", 0.5513, 0.7893, 0.9129], ["H", 0.3692, 0.9124, 0.8929]]}, "definitions": "The barrier for holes is the channel's valence edge less the insulator's, and that for electrons is the insulator's conduction edge less the channel's. By our own rule, the glass's valence edge passes over one filled level for every 20 anions, which in oxides usually puts it 0.2 to 0.7 eV under the highest, and with nitrogen can put it further. Its conduction edge passes over up to as many empty levels that are spread over fewer than ten atoms.", "run_times": ["r²SCAN and HSE06 on the channel in our DFT code, 2 runs (3 to 12 atoms): 8 to 30 s each on 16 vCPUs (AMD EPYC, Intel Xeon).", "melt, quench and vibrations of the glass with PET-MAD, 6 runs (129 atoms): 2,192 to 3,341 s each on 4 vCPUs (AMD EPYC).", "r²SCAN relaxation of the glass in our DFT code, 6 runs (129 atoms): 73 to 225 s each on 16 vCPUs (AMD EPYC, Intel Xeon).", "levels of the glass in our DFT code, once with HSE06 and twice with dielectric-dependent PBE0, 6 runs (129 atoms): 179 to 435 s each on 16 vCPUs (AMD EPYC, Intel Xeon).", "melt and quench of the film with PET-MAD, 16 runs (154 atoms): 1,978 to 3,199 s each on 4 vCPUs (AMD EPYC).", "relaxation of the sheet on the film with PET-MAD and D3, 16 runs (190 atoms): 588 to 1,323 s each on 4 vCPUs (AMD EPYC).", "r²SCAN+rVV10 relaxation of the stack in our DFT code, 16 runs (190 atoms): 67 to 285 s each on 16 vCPUs (AMD EPYC)."]}